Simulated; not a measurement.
{"formula": "InP", "space_group": "F-43m", "property": "the elastic constants, and the bulk, shear and Young's moduli", "method": {"name": "small strains, starting from the crystal as relaxed in r²SCAN+D3", "program": "our DFT code", "run_in": "r²SCAN+D3", "as_run": ["Our DFT code strained the relaxed crystal, in r²SCAN+D3."], "in_general": "The cell is strained slightly along each independent direction, its atoms are relaxed, and the elastic constants are read from the stresses, in the ground state's own method and magnetic order. The moduli are Hill's means for a dense polycrystal at 0 K. They say how a perfect crystal gives at first, and nothing of when it yields or breaks. Our DFT code, VASP or ABINIT gives the forces and stresses, and our own scripts fit the constants to them. Outside our DFT code they also relax the atoms, and they correct VASP's stress for its cutoff."}, "notes": ["Our DFT code strained the relaxed crystal, in r²SCAN+D3."], "values": {"bulk_modulus_in_GPa": 71, "shear_modulus_in_GPa": 34, "Young's_modulus_in_GPa": 89}, "structure": {"cell": {"a": 5.881}, "sites": [["In", "4a", 0, 0, 0], ["P", "4c", 0.25, 0.25, 0.25]], "relaxed_in": "r²SCAN+D3", "starting_structure": "a measured one from the Crystallography Open Database"}, "notes_on_the_results": {"notes": ["Elastic constants in GPa (atoms relaxed under strains of about 1%): C₁₁ = 100, C₁₂ = 56.0, C₄₄ = 46.3.", "A polycrystal, by Hill's mean: bulk modulus 70.8 GPa, shear modulus 34.4 GPa, Young's modulus 88.9 GPa, Poisson's ratio 0.29."]}, "run_times": {"this_calculation": ["Our DFT code, r²SCAN+D3 relaxation in a fixed cell for the elastic constants, 2 runs (2 atoms, 7×7×7 k-mesh, 3 steps): 7 s each on 4 vCPUs (Intel Xeon)."]}}